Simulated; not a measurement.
{"formula": "Al2SiO5", "space_group": "Pnma", "property": "point defect", "of": {"defect": "interstitial Si"}, "method": {"name": "HSE06 supercell at one k-point, with the atoms held where r²SCAN left them after a search in PBEsol, and corrected for its size", "program": "VASP 6.6.1, with our DFT code for the band gap and the permittivities, and pydefect 0.10.1 for the correction"}, "notes": ["Charges from +4 to −4 were calculated, in a supercell of 64 atoms whose images lie 9.5 Å apart. There, at one mean-value k-point, away from Γ, VASP relaxed 30 defect structures with PBEsol, and then, with r²SCAN, the best at each charge that the defect held. A relaxation stops, often at its first step in the second functional, once it is predicted to gain under 4 meV more in the first or 8 meV in the second, and that gain is counted. One that runs out of steps may have up to 50 meV left. The size correction (after Kumagai and Oba) uses a static permittivity of 6.5 to 7.5 by axis.", "Each charge's spin was chosen at a k-point that splits degenerate levels, and in PBEsol unless another came close there, so a higher one may be the true one. Only its likeliest places were calculated, so a lower one may have been missed. Only the nearest neighbours are listed, so longer bonds may be left out.", "The remaining notes are on the crystal's structure and ground state.", "The gap in r²SCAN is typically 20 to 30% too narrow, by our tests."], "caution": "Some of these results are doubtful; see the notes after them.", "structure": {"cell": {"a": 7.68, "b": 5.767, "c": 7.499}, "sites": [["Al", "4a", 0, 0, 0], ["Al", "4c", 0.1549, 0.25, 0.3575], ["Si", "4c", 0.3403, 0.25, 0.8464], ["O", "4c", 0.0017, 0.25, 0.5231], ["O", "4c", 0.0665, 0.25, 0.1431], ["O", "4c", 0.4091, 0.25, 0.6399], ["O", "8d", 0.2227, 0.0143, 0.8742]], "relaxed_in": "r²SCAN", "starting_structure": "a measured one from the Crystallography Open Database"}, "values": {"host_band_gap_eV": 7.07, "stable_charges": null, "transition_levels": [{"charges": "+4/+3", "above_valence_band_eV": 2.68, "below_conduction_band_eV": 4.39}, {"charges": "+3/+1", "above_valence_band_eV": null, "below_conduction_band_eV": null}, {"charges": "+1/0", "above_valence_band_eV": 4.5, "below_conduction_band_eV": 2.57}, {"charges": "0/-3", "above_valence_band_eV": 6.31, "below_conduction_band_eV": 0.76}, {"charges": "-3/-4", "above_valence_band_eV": 6.87, "below_conduction_band_eV": 0.2}]}, "ground_state": {"method": "r²SCAN", "program": "our DFT code", "energy_above_hull_meV_per_atom": 0, "magnetic_order": "none"}, "notes_on_the_results": {"notes": ["VASP then ran HSE06 on nine of the defect's structures and on the perfect cell, with the atoms held. Those are the states that were stable in r²SCAN or might become so, and the hybrid hasn't tested any other charge. The valence-band top is the perfect cell's highest level, moved by r²SCAN's step from its k-point to the true top, and the gap of 7.1 eV is HSE06's by our DFT code.", "The study in r²SCAN has these doubts. The closed shell at a charge of +2 came out unstable beside a stable open one, from whose structure it wasn't started. So a lower form or spin of it may have been missed, and its energy and levels aren't settled. That charge may be the lowest in mid-gap, so the energy there isn't settled. The hybrid ran only on its structures, so a level beside a charge of +2 isn't settled here either.", "As the Fermi level rises through the gap, the defect's charge seems to go from +4 to +3, then +1, then 0, then −3, then −4. (+4/+3) lies 2.68 eV above the valence-band top and 4.39 eV below the conduction-band bottom. (+3/+1) isn't settled, and came out 3.90 eV above the valence-band top and 3.17 eV below the conduction-band bottom. It takes more than one electron at once (negative U), and there the charge +2 lies 0.41 eV higher. (+1/0) lies 4.50 eV above the valence-band top and 2.57 eV below the conduction-band bottom. (0/−3) lies 6.31 eV above the valence-band top and 0.76 eV below the conduction-band bottom. It takes more than one electron at once (negative U), and there the charge −1 lies 0.14 eV higher and −2 lies 0.06 eV higher. (−3/−4) lies 6.87 eV above the valence-band top and 0.20 eV below the conduction-band bottom.", "Counting from the valence-band top, the study from r²SCAN's energies, in the same gap, has (+4/+3) at 2.57 eV; (+3/+1) at 3.89 eV; (+1/0) at 4.60 eV; (0/−3) at 6.34 eV; (−3/−4) at 6.97 eV. Not all of that study's levels are settled.", "At a charge of +1, with one unpaired electron and 48% of the atoms' spin on one Si, it has 1 O at 1.56 Å, and one O atom has moved 1.3 Å off its site. At a charge of +3, with one unpaired electron and 50% of the atoms' spin on one Si, it has 3 O at 1.63 to 1.83 Å, and one Al atom has moved 1.5 Å away from it. At a charge of 0, it has 1 O at 1.58 Å, and one Al atom has moved 1.2 Å away from it. At a charge of +4, it has 4 O at 1.58 to 1.75 Å, and one Al atom has moved 1.5 Å away from it. At a charge of −3, with one unpaired electron and 51% of the atoms' spin on one Si, it has 1 Si at 2.16 Å and 2 Al at 2.42 to 2.63 Å, and one O atom has moved 1.5 Å away from it.", "That near the conduction-band bottom, and at so high a charge, (−3/−4) may not lie in the gap at all, given the error of the correction for the cell's size.", "HSE06 often makes so wide a gap too narrow, by a few tenths of an eV or, in the widest, by over 2 eV, so levels may lie further from one edge or both than is given, and one just inside the true gap may be missed.", "Another form of this crystal is 5 meV per atom lower, so this one may be unstable to a distortion that this supercell can't hold."], "on_the_method": {"known_error": "This sort of defect wasn't checked systematically, but donors' levels deeper than 0.1 eV were 0.3 eV from measured ones on average, and anion vacancies' 0.5 eV."}}, "run_times": {"this_property": ["Our DFT code, r²SCAN single point (32 atoms, 36 k-points): 11 s on 4 vCPUs (AMD EPYC).", "Our DFT code, HSE06 single point with band energies (32 atoms, 16 k-points, bands at 2 k-points): 62 s on 16 vCPUs (AMD EPYC).", "Our DFT code, r²SCAN single point with band energies (32 atoms, 54 k-points, bands at 4 k-points): 15 s on 4 vCPUs (AMD EPYC).", "Our DFT code, r²SCAN DFPT Γ-point phonons, permittivity and Born charges with their ground state (32 atoms, 36 k-points, further k-points of its own for the field's response): 47 s on 16 vCPUs (AMD EPYC).", "pydefect, finite-size charge corrections, 41 runs: 1 to 3 s each on 4 vCPUs, summing to 86 s.", "Its runs, timed or not, include those on the perfect crystal, and the semilocal search for the defect's structures."]}}